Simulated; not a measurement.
{"formula": "C14H12ClN5", "space_group": "P-1", "property": "refractive index and optical absorption", "method": {"name": "r²SCAN+rVV10 by independent particles, moved to HSE06's gap, without excitons, local fields, phonons or spin–orbit coupling", "program": "dft", "known_error": "In our tests on three crystals of molecules or rare-gas atoms the refractive index was 6 to 9% too high, partly because their relaxed cells are denser than the measured ones."}, "notes": ["Local fields, which are strong in a molecule or a molecular ion, would lower the index most along its bonds, and can halve the birefringence.", "The onsets rest on HSE06's gap, which is too narrow in such crystals, and leave out excitons, which lower a real edge and so take back much of that error, or reverse it. In our two tests, that gap lay 0.3 and 0.4 eV above the measured edge of absorption.", "Coordinates of k are in the reciprocal axes of the conventional cell.", "The remaining notes are on the crystal's structure and ground state.", "In a crystal of molecules, the gap in r²SCAN+rVV10 was typically 35 to 45% narrower than by G₀W₀ in our tests."], "values": {"refractive_index_at_long_wavelengths": 1.81, "electronic_permittivity": 3.28, "refractive_index_at_589_nm": 1.87, "refractive_index_at_589_nm_by_polarisation": {"nearly perpendicular to the ab plane": 1.76, "at 41° from b": 1.89, "at 45° from a": 1.94}, "birefringence_at_long_wavelengths": 0.171, "birefringence_at_589_nm": 0.188, "abbe_number": 20, "onset_of_direct_absorption_at_1_per_μm_eV": 4.24, "onset_above_band_gap_eV": 0.05, "onset_of_direct_absorption_at_10_per_μm_eV": 4.26, "direct_absorption_at_589_nm_per_μm": 0, "efficiency_of_an_ideal_solar_cell_0.5_μm_thick_by_direct_absorption_percent": 0.0}, "structure": {"cell": {"a": 8.3, "b": 8.387, "c": 10.065, "alpha": 93.96, "beta": 112.34, "gamma": 94.07}, "sites": [["C", "2i", 0.0037, 0.248, 0.441], ["C", "2i", 0.0549, 0.3709, 0.3753], ["C", "2i", 0.1202, 0.2108, 0.5734], ["C", "2i", 0.2186, 0.4578, 0.4407], ["C", "2i", 0.2592, 0.0376, 0.8742], ["C", "2i", 0.2714, 0.0837, 0.2796], ["C", "2i", 0.2867, 0.2944, 0.641], ["C", "2i", 0.2964, 0.8093, 0.1902], ["C", "2i", 0.3335, 0.4186, 0.5732], ["C", "2i", 0.3265, 0.5391, 0.1151], ["C", "2i", 0.385, 0.0874, 0.8217], ["C", "2i", 0.4067, 0.2603, 0.7923], ["C", "2i", 0.3999, 0.6953, 0.1701], ["C", "2i", 0.4903, 0.9787, 0.7973], ["H", "2i", 0.0453, 0.8635, 0.1358], ["H", "2i", 0.079, 0.1156, 0.6247], ["H", "2i", 0.071, 0.6645, 0.1339], ["H", "2i", 0.1256, 0.8172, 0.6097], ["H", "2i", 0.177, 0.1333, 0.1876], ["H", "2i", 0.2023, 0.0238, 0.3379], ["H", "2i", 0.2552, 0.5555, 0.3892], ["H", "2i", 0.3645, 0.1798, 0.3523], ["H", "2i", 0.3682, 0.3342, 0.8674], ["H", "2i", 0.3651, 0.78, 0.8295], ["H", "2i", 0.4608, 0.4877, 0.6241], ["H", "2i", 0.4294, 0.244, 0.1616], ["N", "2i", 0.1278, 0.7776, 0.1728], ["N", "2i", 0.1521, -0.0006, 0.9177], ["N", "2i", 0.2695, 0.4059, 0.0705], ["N", "2i", 0.3684, 0.9673, 0.2343], ["N", "2i", 0.4638, 0.8181, 0.7999], ["Cl", "2i", 0.0879, 0.5819, 0.7912]], "relaxed_in": "r²SCAN+rVV10", "starting_structure": "a measured one from the Crystallography Open Database"}, "ground_state": {"method": "r²SCAN+rVV10", "program": "dft", "energy_above_hull_meV_per_atom": 264, "magnetic_order": "none"}, "notes_on_the_results": {"notes": ["Every transition is moved up by 0.80 eV, which makes the least direct gap 4.24 eV, as in HSE06. The band gap in HSE06 is 4.19 eV, and without phonons nothing is absorbed between the two.", "The transition across r²SCAN+rVV10's least direct gap, at a point near k = (0.34, 0.19, 0.01), is weak: its Kane energy 2|p|²/m is 0.13 eV, as a mean over polarisations. The first transition at that point whose mean Kane energy is 1 eV or more lies 0.27 eV higher. But absorption is strong just above that gap, so the transition across the least direct gap doesn't describe the edge.", "The polarisations' onsets lie close together: their spread, from where one reaches 1 per μm to where all do, is 0.07 eV.", "Up to 11 eV, the mean ε₂, smoothed by 0.1 eV, has peaks of 4.3 at 4.6 eV, 4.7 at 5.9 eV and 2.6 at 8.5 eV."]}, "run_times": {"this_property": ["HSE06 single point with band energies (64 atoms, 12 k-points, bands at 8 k-points): 27 s on 32 vCPUs (AMD EPYC).", "r²SCAN+rVV10 single point with independent-particle optics (64 atoms, 32 k-points, 8-point k-mesh for the optics, 255 bands, k·p interpolation between the k-points): 41 s on 16 vCPUs (AMD EPYC).", "r²SCAN+rVV10 single point with independent-particle optics (64 atoms, 32 k-points, 1 k-point for the optics, 90 empty bands): 37 s on 16 vCPUs (AMD EPYC).", "Together these used 35 vCPU-minutes."]}}